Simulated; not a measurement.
{"formula": "Ca2Mn2C2N", "space_group": "C2/m", "property": "plasma frequency and Fermi velocity", "method": {"name": "r²SCAN", "program": "The DFT code and BoltzTraP2 26.3.1", "known_error": "In our tests on 28 metals, its plasma frequencies missed the measured ones by 13% in the median and were mostly too high, most of all in the magnets Fe and FeSn, at 1.7 and 2.6 times the measured."}, "notes": ["BoltzTraP2 interpolated the bands from 6090 irreducible k-points. The sums over the Fermi surface are at 300 K, without spin–orbit coupling. The plasma frequency is Drude's, unscreened. All electrons are taken to have one mean free path λ, which isn't calculated. Correlations that make electrons heavier are left out.", "These are the figures of the magnetic order that is given, and can change much with that order.", "The remaining notes are on the crystal's structure and ground state.", "r²SCAN can give a metal moments that are too large, or that the real one lacks, and can choose the wrong order."], "caution": "Some of these results are doubtful; see the notes after them.", "structure": {"cell": {"a": 10.222, "b": 3.439, "c": 5.63, "beta": 106.9}, "sites": [["Ca", "4i", 0.4009, 0, 0.696], ["Mn", "4i", 0.1573, 0, 0.9047], ["C", "4i", 0.3091, 0, 0.2175], ["N", "2a", 0, 0, 0]], "relaxed_in": "r²SCAN", "starting_structure": "a calculated one, made by putting other elements into a structure from the Materials Project or the Crystallography Open Database and relaxing it with the learned potential PET-OMat"}, "values": {"plasma_frequency_eV": 2.4, "rms_fermi_velocity_1e5_m_per_s": 4.78, "resistivity_times_mean_free_path_1e-16_ohm_m2": 43.3, "lowest_plasma_frequency_eV": 0.39, "highest_plasma_frequency_eV": 4.06, "resistivity_times_mean_free_path_along_best_axis_1e-16_ohm_m2": 15.8, "resistivity_times_mean_free_path_along_worst_axis_1e-16_ohm_m2": 929}, "ground_state": {"method": "r²SCAN", "program": "dft", "energy_above_hull_meV_per_atom": 68, "magnetic_order": "antiferromagnetic"}, "notes_on_the_results": {"notes": ["The plasma frequency is 4.06 eV along b, 0.81 at 27° from [101] and 0.39 at 7° from [10−1], with a root mean square of 2.40. On their own k-mesh, these sums have 0.13 states per eV and atom at the Fermi level.", "The resistivity times λ is 15.8 × 10⁻¹⁶ Ω m² along b, 207 at 27° from [101] and 929 at 7° from [10−1], with a harmonic mean of 43.3.", "Its free electrons move almost only along one direction. Such a metal often opens a gap by a Peierls distortion, which needs a larger cell or less symmetry than the relaxation allows."]}, "run_times": {"this_property": ["r²SCAN single point with band energies, 20 runs (14 atoms, 448 k-points, spin-polarised): from 24 s (bands at 677 k-points) to 49 s (bands at 734 k-points) on 16 vCPUs, summing to 12 min.", "BoltzTraP2, band interpolation and Boltzmann transport, 4 runs (14 atoms, 14 bands): from 4 s (112 irreducible k-points) to 33 s (2,204 irreducible k-points) on 4 vCPUs (AMD EPYC), summing to 49 s.", "BoltzTraP2, band interpolation and Boltzmann transport (14 atoms, 14 bands, 6,090 irreducible k-points): 86 s on 32 vCPUs (AMD EPYC).", "Together these used 4.0 vCPU-hours."]}}